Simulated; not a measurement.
{"formula": "CoSb3", "space_group": "Im-3", "property": "relaxed structure and ground state", "method": {"name": "LDA", "program": "dft", "in_general": "The crystal is relaxed with density functional theory in a plane-wave PAW code, using LDA, the local density approximation, with spin. DFT starts from a learned potential's guess (PET-MAD or PET-OMat) where that lies near the starting structure, and from the starting structure too where the guess goes far. A few collinear magnetic orders are tried wherever a moment survives, and the relaxation keeps the starting symmetry unless such an order lowers it. All this is at 0 K, for perfectly ordered crystals, without zero-point energy, spin–orbit coupling, a Hubbard U or long-range dispersion forces.", "caveats": ["Its PAW files were made for PBE, and in tests two programs' LDA formation energies typically differed by 0.01 eV per atom, and by 0.02 in oxides."]}, "structure": {"cell": {"a": 8.916}, "sites": [["Co", "8c", 0.25, 0.25, 0.25], ["Sb", "24g", 0, 0.1599, 0.3328]], "relaxed_in": "LDA", "starting_structure": "a measured one from the Crystallography Open Database", "before_relaxation": {"space_group": "Im-3", "cell": {"a": 9.035}, "sites": [["Co", "8c", 0.25, 0.25, 0.25], ["Sb", "24g", 0, 0.1602, 0.3351]]}}, "values": {"volume_Å3_per_atom": 22.15, "density_g_per_cm3": 7.95, "formation_energy_eV_per_atom": -0.246, "band_gap_eV": 0.29, "least_direct_gap_eV": 0.29, "magnetic_order": "none"}, "measured": ["Measured at an unlisted temperature: a = 9.035 Å (Acta Chemica Scandinavica A 28, 99, 1974; COD 9015513). The relaxed volume is 3.9% smaller. In the measured cell, the relaxed fractional coordinates put every atom within 0.03 Å of its measured place."], "notes_on_the_results": {"notes": ["Relaxed CoSb₃: space group Im-3, 16 atoms in the primitive cell, 22.15 Å³ per atom, 7.95 g/cm³", "Neighbours: Co has 6 Sb at 2.48 Å [octahedron, angles 86 to 94°]. Sb has 2 Co at 2.48 Å (128° apart) and 2 Sb at 2.85 and 2.98 Å.", "Formation energy: −0.246 eV per atom, from ferromagnetic hcp Co (space group P6_3/mmc) and rhombohedral Sb (space group R-3m).", "Magnetism: no moments survive from a start with parallel spins.", "Band gap (LDA): 0.29 eV, direct, at Γ."]}, "run_times": {"this_calculation": ["LDA single point, 5 runs (16 atoms): from 8 s (32 k-points, light settings) to 25 s (6×6×6 k-mesh) on 4 vCPUs, summing to 83 s.", "LDA relaxation (16 atoms, 4×4×4 k-mesh, 5 steps): 34 s on 4 vCPUs (Intel Xeon).", "LDA single point with band energies, 3 runs (16 atoms, 4×4×4 k-mesh): from 11 s (bands at 2 k-points) to 47 s (bands at 38 k-points) on 4 vCPUs (AMD EPYC), summing to 70 s.", "Together these used 12 vCPU-minutes."]}}